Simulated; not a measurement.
{"formula": "La2Ag3ZnGa4", "space_group": "P-4m2", "property": "electric field gradients and quadrupole couplings", "method": {"name": "r²SCAN", "program": "dft", "known_error": "In our tests on 74 crystals, 83 quadrupole couplings of various elements lay typically 10% from the measured ones, and within 25% four times in five, though small ones can be far off."}, "notes": ["The gradients are for atoms at rest. Vzz is the tensor's principal value of largest size. A coupling is the size of eQVzz/h, for the isotope's tabulated quadrupole moment Q (Stone, IAEA, INDC(NDS)-0833, 2021). A site's number counts its element's sites in the structure's order."], "caution": "Some of these results are doubtful; see the notes after them.", "structure": {"cell": {"a": 4.407, "c": 10.725}, "sites": [["La", "2g", 0, 0.5, 0.2473], ["Ag", "1a", 0, 0, 0], ["Ag", "2g", 0, 0.5, 0.632], ["Zn", "1b", 0.5, 0.5, 0], ["Ga", "1c", 0.5, 0.5, 0.5], ["Ga", "1d", 0, 0, 0.5], ["Ga", "2g", 0, 0.5, 0.8695]], "relaxed_in": "r²SCAN", "starting_structure": "a calculated one from the Alexandria database"}, "values": {"sites": {"La": {"Vzz_1e21_V_per_m2": 5.82, "asymmetry": 0.25, "isotope": "139La", "quadrupole_coupling_size_MHz": 29.0, "highest_NQR_line_MHz": 6.17}, "Ag1": {"Vzz_1e21_V_per_m2": -2.64, "asymmetry": 0.0}, "Ag2": {"Vzz_1e21_V_per_m2": 0.3, "asymmetry": 0.24}, "Zn": {"Vzz_1e21_V_per_m2": -2.36, "asymmetry": 0.0, "isotope": "67Zn", "quadrupole_coupling_size_MHz": 6.96, "highest_NQR_line_MHz": 2.09}, "Ga1": {"Vzz_1e21_V_per_m2": -5.68, "asymmetry": 0.0, "Vzz_axis": "along c", "isotope": "69Ga", "quadrupole_coupling_size_MHz": 23.5, "highest_NQR_line_MHz": 11.7}, "Ga2": {"Vzz_1e21_V_per_m2": -5.2, "asymmetry": 0.0, "Vzz_axis": "along c", "isotope": "69Ga", "quadrupole_coupling_size_MHz": 21.5, "highest_NQR_line_MHz": 10.8}, "Ga3": {"Vzz_1e21_V_per_m2": 1.64, "asymmetry": 0.03, "Vzz_axis": "along c (towards a neighbouring Ag)", "isotope": "69Ga", "quadrupole_coupling_size_MHz": 6.79, "highest_NQR_line_MHz": 3.4}}}, "ground_state": {"method": "r²SCAN", "program": "dft", "energy_above_hull_meV_per_atom": 63, "magnetic_order": "none"}, "notes_on_the_results": {"notes": ["By Löwdin's projections, Ga1's p orbital along the axis of Vzz holds 0.93 electrons, and the two across it 0.74 each on average; Ga2's p orbital along the axis of Vzz holds 0.92 electrons, and the two across it 0.74 each on average; Ga3's p orbital along the axis of Vzz holds 0.90 electrons, and the two across it 0.96 each on average. These counts move charge from anions to cations, so they compare only between sites with like neighbours, and to about 0.03 electron. In our tests an imbalance of under 0.2 electron followed the gradient poorly.", "At La, Ag1, Ag2 and Zn, a coarser mesh of k-points may change the gradient by up to a quarter, or by 0.04 × 10²¹ V/m² where it is small."]}, "run_times": {"this_property": ["r²SCAN single point with electric field gradients, 2 runs (10 atoms): 20 s (968 k-points) and 31 s (1,960 k-points) on 16 vCPUs (AMD EPYC).", "r²SCAN single point (10 atoms, 432 k-points): 52 s on 4 vCPUs (AMD EPYC).", "Together these used 17 vCPU-minutes."]}}